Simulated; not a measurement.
{"formula": "Ba3In2Te6", "space_group": "C2/c", "property": "refractive index and optical absorption", "method": {"name": "r²SCAN+rVV10 by independent particles, moved to HSE06's gap, without excitons, local fields, phonons or spin–orbit coupling", "program": "dft", "known_error": "In our tests on 54 crystals with direct gaps over 1.2 eV, it missed the refractive index measured below the gap by 3% on average, while Abbe numbers were about a quarter too high, and absorption near the edge was often only half the measured."}, "notes": ["If p, d or f levels of Te form a band edge, spin–orbit coupling mixes them, which can brighten a weak or forbidden transition, though not one that parity forbids, and can shrink the spread between polarisations.", "The onsets share the error of HSE06's gap. In our tests on 150 semiconductors to which it gave 1 to 4 eV, HSE06 missed the measured gap by 0.3 eV on average, and was up to about 1 eV too narrow in ionic ones.", "The remaining notes are on the crystal's structure and ground state.", "The gap in r²SCAN+rVV10 is typically 20 to 30% too narrow, by our tests.", "With spin–orbit coupling a gap in r²SCAN+rVV10 is usually too narrow, so it needn't be nearer the real one than the gap without."], "caution": "Some of these results are doubtful; see the notes after them.", "structure": {"cell": {"a": 10.348, "b": 16.103, "c": 10.199, "beta": 89.98}, "sites": [["Ba", "4e", 0, 0.0365, 0.25], ["Ba", "8f", 0.0828, 0.3586, 0.0113], ["In", "8f", 0.1813, 0.1568, 0.5737], ["Te", "8f", 0.0809, 0.1357, 0.9586], ["Te", "8f", 0.1688, 0.4647, 0.3168], ["Te", "8f", 0.2138, 0.3147, 0.6832]], "relaxed_in": "r²SCAN+rVV10", "starting_structure": "a guess, made by putting other elements into a known structure and scaling its cell"}, "values": {"refractive_index_at_long_wavelengths": 2.66, "electronic_permittivity": 7.09, "refractive_index_at_589_nm": 3.05, "refractive_index_at_589_nm_by_polarisation": {"at 27° from c": 2.92, "at 27° from a": 3.07, "along b": 3.15}, "birefringence_at_long_wavelengths": 0.108, "birefringence_at_589_nm": 0.227, "abbe_number": null, "onset_of_direct_absorption_at_1_per_μm_eV": 2.38, "onset_above_band_gap_eV": 0.28, "onset_of_direct_absorption_at_10_per_μm_eV": 2.57, "direct_absorption_at_589_nm_per_μm": 0, "efficiency_of_an_ideal_solar_cell_0.5_μm_thick_by_direct_absorption_percent": 13.5}, "ground_state": {"method": "r²SCAN+rVV10", "program": "dft", "energy_above_hull_meV_per_atom": 52, "magnetic_order": "none"}, "notes_on_the_results": {"notes": ["Every transition is moved up by 0.39 eV, which makes the least direct gap 2.10 eV, as in HSE06. That is also its band gap.", "The transition across r²SCAN+rVV10's least direct gap, at Γ, is forbidden or nearly so: its Kane energy 2|p|²/m is under 0.01 eV. The first transition at that point whose mean Kane energy is 1 eV or more lies 0.32 eV higher.", "Some polarisation reaches 1 per μm at 2.35 eV, and at 2.52 eV all of them do, a spread of 0.17 eV. The first polarisation lies at 12° from c and the last at 24° from a, 77° apart.", "Up to 9 eV, the mean ε₂, smoothed by 0.1 eV, has a peak of 12 at 4.7 eV.", "The mean index rises by 0.6945 from 656 to 486 nm, for an Abbe number of 3.0, which doesn't count, since the crystal absorbs at or near those wavelengths.", "Sunlight (AM1.5G) offers 12.6 mA/cm² above the band gap of 2.10 eV, of which a film 500 nm thick on a mirror, with no reflection at its front, absorbs 8.2. With only the radiative loss of a perfect absorber with that gap, a film's efficiency would be 13.5%.", "Spin–orbit coupling, which is left out, narrows the least direct gap by 0.23 eV, and may move the onsets by as much.", "The remaining notes are on the crystal's structure and ground state.", "The ground state's band edges weren't searched for again with spin–orbit coupling, so its gap with that may be too wide."]}, "run_times": {"this_property": ["HSE06 single point with band energies (22 atoms, 12 k-points, bands at 4 k-points): 32 s on 32 vCPUs (AMD EPYC).", "r²SCAN+rVV10 single point with independent-particle optics (22 atoms, 3×3×3 k-mesh, 324 bands, k·p interpolation between the k-points): 85 s on 16 vCPUs (AMD EPYC).", "r²SCAN+rVV10 single point with independent-particle optics (22 atoms, 3×3×3 k-mesh, 1 k-point for the optics, 77 empty bands): 33 s on 16 vCPUs (AMD EPYC).", "Together these used 49 vCPU-minutes."]}}